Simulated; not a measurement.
{"fragment": "MoO2(CH3C(O)CC(CH3)O)(acac)", "formula": "MoC10H13O6", "abbreviations": {"acac": "acetylacetonate, C5H7O2"}, "face": "Mo(110)", "about": "Part of a network of reactions for the thermal atomic layer deposition of Mo on itself. The slab was cut from the crystal at rev-vdW-DF2's lattice (a = 3.149 Å), and is 6.7 Å thick, with its lowest 50% of atoms held. In rev-vdW-DF2's tests of this slab with Cl, CO and an adatom, a finer k-mesh than the energies' moved an energy of adsorption by up to 0.03 eV (1.5%), a wider cell (where the site was the same) by 0.02 eV (0.8%), and more held layers by 0.02 eV (0.9%), where the percentages are of those energies' mean size. ", "method": "Plane-wave PAW DFT. rev-vdW-DF2 made the structures and vibrations, from starts that learned potentials proposed, and r²SCAN+rVV10, optB88-vdW and RPBE are single points on those structures. optB88-vdW is close kin to rev-vdW-DF2, so their agreement shows little, and RPBE has no dispersion, so it binds large fragments too weakly. A star marks what is adsorbed. Each fragment is alone in its cell on a clean face, where a film that grows is crowded and rough. Energies are electronic, with no zero-point energy unless they say so. The slab is Mo100, with its lowest 50 atoms held, in a cell of 1.75 nm² by 25 Å, with a dipole correction. Its k-mesh is 2×2 shifted for structures and 3×3 for energies, which are extrapolated from a Gaussian smearing of 0.2 eV. Each energy had a search for lower electronic states. rev-vdW-DF2's also tested for a magnet, and the other methods have spin only where it found one. Free molecules and solids were relaxed in rev-vdW-DF2 too, in cells and meshes of their own, and each method has one cutoff for them and the slab. Atoms count as bonded within 1.22 times the sum of their covalent radii plus 0.1 Å, and hollows of different stacking aren't told apart. Wavenumbers are with the slab held still, so by the reduced mass the stretch of a bond to one of its atoms is too low, by up to about half where that atom is much the lighter.", "search": "The learned potential PET-MAD relaxed 112 starts, which were made by docking it at random sites. It then tried 96 changes to the lowest. Another learned potential relaxed 144 more starts. DFT relaxed 5 of the proposed structures. Its state came from none of those searches' starts, but from a second search or a saddle's descent.", "known_errors": ["Against 9 binding energies of H, O and small molecules on Ru, Rh and Ir, derived from measurements, the mean absolute error was 0.33 eV (29% of the mean size) in rev-vdW-DF2, 0.49 (43%) in r²SCAN+rVV10, 0.33 (29%) in optB88-vdW and 0.29 (25%) in RPBE. In rev-vdW-DF2, all of them were too strong. RPBE's error is mostly that of NH₃ and two alkanes, which it binds too weakly or not at all. In rev-vdW-DF2, 7 differences between them of over 0.2 eV (0.61 on average) were 25% off, and 100% had the right sign. So rev-vdW-DF2 missed our pass mark (0.2 eV and 25%, with differences under 50% off and 85% right in sign). Trends between faces are barely tested. No measured case had a halogen, a precursor or a large ligand, or was on Mo or a compound.", "In all 26 whole reactions that were checked against tabulated enthalpies (of metal halides, carbonyls and RuO₄), all four methods put the way from the gaseous precursor to the film too far uphill, by a mean 1.6 to 1.9 eV a molecule (47% to 57% of the mean size). Their spread doesn't show this error, and how it's shared among the steps is unknown.", "A random 75 early fragments were searched again, about three times as hard and from another seed. In rev-vdW-DF2 that found a state over 0.1 eV lower (3% of a mean formation energy) in 6 of them, by at most 0.8 eV. The larger ones among them had had about 50 to 65 starts on PET-MAD, where later ones have 112."], "first_starts_that_became_something_else_on_PET-MAD": {"MoO(CH3C(O)CC(CH3)O)(acac)* + O*": 10, "MoO2(acac)* + CH3C(O)CC(CH3)O*": 4, "MoO3(CH3CCC(CH3)O)(acac)*": 3, "MoO2(CH3C(O)CC(CH3)O)* + acac*": 2, "others": 6}, "formation_energy_eV": {"reaction": "Mo(solid) + 10 CH4(g) + 6 H2O(g) → MoO2(CH3C(O)CC(CH3)O)(acac)* + 19.5 H2(g)", "rev-vdW-DF2": 3.82, "r²SCAN+rVV10": 4.56, "optB88-vdW": 3.38, "RPBE": 10.17, "range": "6.79 eV, 124% of their mean size (1.18 eV without RPBE)", "signs": "agree"}, "in_rev-vdW-DF2": {"bonded": "Mo to 4 Mo; C to 1 Mo (×2); O to 3 Mo (×3); C to 2 Mo (×3); O to 2 Mo (×2)", "bonds_to_the_slab_Å": {"Mo1–Mo(s)": [2.46, 2.62, 2.67, 3.24], "C6–Mo(s)": [2.14], "O7–Mo(s)": [2.13, 2.17, 2.32], "C8–Mo(s)": [2.45, 2.48], "C20–Mo(s)": [2.39, 2.63], "O21–Mo(s)": [2.09, 2.21], "C22–Mo(s)": [2.21, 2.22], "C23–Mo(s)": [2.39], "O28–Mo(s)": [2.18, 2.24], "O29–Mo(s)": [2.07, 2.18, 2.27], "O30–Mo(s)": [2.13, 2.14, 2.15]}, "own_bonds_Å": {"C2–C6": 1.5, "C6–O7": 1.45, "C6–C8": 1.47, "C8–C10": 1.44, "C10–C11": 1.51, "Mo1–O15": 1.92, "C10–O15": 1.37, "C16–C20": 1.52, "C20–O21": 1.4, "C20–C22": 1.44, "C22–C23": 1.42, "C23–C24": 1.51, "Mo1–O28": 2.11, "C23–O28": 1.41, "Mo1–O29": 2.21, "Mo1–O30": 2.19}, "bader_charge_e": -4.46, "bader_charges_e": {"Mo1": 1.21, "C2": 0.04, "C6": 0.21, "O7": -1.08, "C8": -0.26, "C10": 0.42, "C11": 0.03, "O15": -1.09, "C16": 0.04, "C20": 0.31, "O21": -1.11, "C22": -0.42, "C23": 0.28, "C24": 0.03, "O28": -1.14, "O29": -1.11, "O30": -1.11}, "work_function_eV": {"clean": 4.84, "with_it": 4.08}, "d_band_centre_of_the_bonded_atoms_when_clean_eV": -0.2, "largest_move_of_a_slab_atom_Å": 0.2, "wavenumbers_cm-1": "78 92 98 118 121 123 139 157 166 175 179 185 198 205 214 229 232 241 246 253 254 273 293 304 315 321 327 340 342 380 387 431 438 444 465 469 491 506 561 568 579 591 624 715 771 788 859 871 904 947 982 983 988 995 1001 1002 1060 1083 1107 1137 1215 1228 1237 1342 1345 1347 1349 1357 1359 1403 1408 1414 1416 1425 1429 1430 1449 2895 2896 2909 2925 2949 2973 2981 2989 3010 3018 3040 3041 3079", "poses_and_their_eV_above_it_on_the_structures_mesh": [["Mo to 4 Mo; C to 1 Mo (×2); O to 3 Mo (×3); C to 2 Mo (×3); O to 2 Mo (×2)", 0.0], ["Mo to 4 Mo; C to 1 Mo (×4); C to 2 Mo (×2); O to 3 Mo (×3); O to 2 Mo", 0.32], ["Mo to 4 Mo; C to 1 Mo (×3); C to 2 Mo (×2); H to 1 Mo; O to 2 Mo (×3); C to 3 Mo; O to 3 Mo", 0.33], ["Mo to 4 Mo; C to 1 Mo (×3); C to 2 Mo (×2); O to 2 Mo (×2); O to 3 Mo (×2)", 0.43], ["Mo to 3 Mo; C to 1 Mo (×3); C to 3 Mo; O to 3 Mo (×3); C to 2 Mo (×2); O to 2 Mo", 0.74]], "structure_Å": "Mo1 0.00 0.00 1.92; C2 -1.23 -3.70 3.22; H3 -2.27 -3.87 2.89; H4 -1.03 -4.36 4.09; H5 -1.15 -2.65 3.55; C6 -0.27 -3.97 2.11; O7 -0.49 -5.25 1.47; C8 1.17 -3.67 2.14; H9 1.83 -4.54 2.32; C10 1.72 -2.40 2.55; C11 3.00 -2.35 3.36; H12 3.46 -1.35 3.28; H13 2.76 -2.53 4.42; H14 3.72 -3.10 3.02; O15 0.84 -1.42 2.90; C16 -0.48 6.23 3.25; H17 0.60 6.05 3.22; H18 -0.62 7.32 3.24; H19 -0.88 5.83 4.20; C20 -1.20 5.63 2.06; O21 -2.24 6.47 1.66; C22 -1.40 4.22 1.80; C23 -0.39 3.28 2.15; C24 0.55 3.25 3.33; H25 1.29 2.45 3.20; H26 1.10 4.19 3.46; H27 -0.02 3.05 4.26; O28 -0.73 1.97 1.76; O29 -2.15 -0.17 1.44; O30 2.01 0.74 1.43; Mo(s) -1.02 -1.01 -0.08; Mo(s) -2.11 1.66 0.11; Mo(s) 1.72 -0.90 0.08; Mo(s) 0.70 1.71 0.05; Mo(s) -0.14 -3.45 0.05; Mo(s) -1.97 -6.01 0.09; Mo(s) -3.73 6.71 0.04; Mo(s) 2.55 -3.33 0.14; Mo(s) -0.04 4.38 0.06; Mo(s) -0.99 6.88 0.03; Mo(s) -2.86 4.14 0.13; Mo(s) -3.75 -0.84 0.12; Mo(s) 3.47 1.62 0.12"}, "run_times": ["a search for a fragment's poses with the learned potential PET-MAD (130 atoms): 1,585 s on 16 vCPUs (Intel Xeon).", "relaxations with a learned potential, and not DFT (130 atoms): 31 s on one shared H100.", "rev-vdW-DF2 relaxation of a slab, 6 runs (100 to 130 atoms): 112 to 2,581 s each on 16 vCPUs (AMD EPYC, Intel Xeon).", "rev-vdW-DF2 single point on a slab, with a search for lower electronic states, 3 runs (100 to 130 atoms): 64 to 966 s each on 16 vCPUs (AMD EPYC).", "r²SCAN+rVV10 single point on a slab, with a search for lower electronic states, 2 runs (100 to 130 atoms): 253 to 334 s each on 16 vCPUs (AMD EPYC).", "optB88-vdW single point on a slab, with a search for lower electronic states, 2 runs (100 to 130 atoms): 78 to 179 s each on 16 vCPUs (AMD EPYC).", "RPBE single point on a slab, with a search for lower electronic states, 2 runs (100 to 130 atoms): 63 to 250 s each on 16 vCPUs (AMD EPYC, Intel Xeon).", "rev-vdW-DF2 force constants of an adsorbate by finite differences in the DFT code, 5 runs (130 atoms): 1,155 to 2,210 s each on 16 vCPUs (AMD EPYC, Intel Xeon)."]}